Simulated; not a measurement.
{"formula": "CsCu3TiSe4", "space_group": "P2_1/m", "property": "spin–orbit splittings at the band edges", "method": {"name": "r²SCAN with spin–orbit coupling", "program": "dft", "known_error": "In our tests on 11 semiconductors with no atom heavier than tellurium, r²SCAN's split-off energies were typically 5% under the measured ones (in Carrier and Wei, arXiv:cond-mat/0403409), while its gaps are usually too narrow, and its spin splittings have had only one test against measurement (Sakano et al., arXiv:1205.3005)."}, "notes": ["The bands, and so the gap, were made self-consistent with spin–orbit coupling, with no atom moved.", "The crystal has an inversion, which with time reversal keeps every level twofold, so no band's spins are split.", "Coordinates of k are in the reciprocal axes of the conventional cell.", "The remaining notes are on the crystal's structure and ground state.", "r²SCAN+rVV10 puts Cu's and Ag's filled d levels too high, so such a compound's gap is typically 0.6 to 1.1 eV too narrow, and can close."], "caution": "The crystal's structure or ground state is in some doubt; see the notes after the results.", "values": {"r²SCAN_gap_without_the_coupling_eV": 1.43, "r²SCAN_gap_with_the_coupling_eV": 1.43, "valence_top_at": "near k = (0.42, 0, −0.67)", "conduction_bottom_at": "near k = (0.02, 0.37, −0.46)", "valence_spin_splitting_meV": 0, "valence_spin_splitting_coefficient_α_eV_Å": 0, "conduction_spin_splitting_meV": 0, "conduction_spin_splitting_coefficient_α_eV_Å": 0}, "structure": {"cell": {"a": 5.773, "b": 7.68, "c": 10.146, "beta": 106.28}, "sites": [["Cs", "2e", 0.1988, 0.25, 0.3806], ["Cu", "2e", 0.6529, 0.25, 0.8032], ["Cu", "4f", 0.2814, 0.5103, 0.0026], ["Ti", "2e", 0.1467, 0.25, 0.7933], ["Se", "2e", 0.026, 0.25, 0.0067], ["Se", "2e", 0.8036, 0.25, 0.6042], ["Se", "4f", 0.3866, 0.5063, 0.7865]], "relaxed_in": "r²SCAN+rVV10", "starting_structure": "a calculated one from the Materials Project"}, "ground_state": {"method": "r²SCAN+rVV10", "program": "dft", "energy_above_hull_meV_per_atom": 0, "magnetic_order": "none"}, "notes_on_the_results": {"notes": ["Without the coupling, neither edge is a threefold level that lies clear of the other bands, so no split-off energy is given.", "The remaining notes are on the crystal's structure and ground state.", "Learned potentials relaxed some other structures of this formula and put them higher, and DFT didn't calculate them, so one may still be lower."]}, "run_times": {"this_property": ["r²SCAN single point (18 atoms, 24 k-points): 19 s on 4 vCPUs (AMD EPYC).", "r²SCAN single point (18 atoms, 90 k-points): 18 s on 16 vCPUs (AMD EPYC).", "r²SCAN single point with band energies, 4 runs (18 atoms, 24 k-points): from 13 s (bands at 27 k-points) to 19 s (bands at 80 k-points) on 16 vCPUs (AMD EPYC), summing to 64 s.", "r²SCAN+SOC single point with band energies (18 atoms, 24 k-points, with a search for the band edges over many further k-points): 44 s on 16 vCPUs (AMD EPYC).", "Together these used 35 vCPU-minutes."]}}